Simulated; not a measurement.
{"formula": "LiTlTcBr6", "space_group": "P-31c", "property": "refractive index and optical absorption", "method": {"name": "r²SCAN+rVV10 by independent particles, moved to HSE06's gap, without excitons, local fields, phonons or spin–orbit coupling", "program": "dft", "known_error": "We have no test on magnets, and in our tests on 54 other crystals with direct gaps over 1.2 eV, it missed the refractive index measured below the gap by 3% on average."}, "notes": ["In a magnet one shift for all transitions is crude, and those within an ion's own shell, which colour many such crystals, are missing. With Tl, spin–orbit coupling could lower the edge by anything from almost nothing to about 1.2 eV, and no value from this spectrum is corrected for that. If p, d or f levels of Tl form a band edge, spin–orbit coupling mixes them, which can brighten a weak or forbidden transition, though not one that parity forbids.", "Spin–orbit coupling, which is left out, may change the gap and this spectrum.", "The onsets share the error of HSE06's gap. In our one test on a magnet of a 4d or 5d metal HSE06's gap was about 2 eV wider than the measured one, and in 44 magnetic insulators of 3d metals it missed by 0.7 eV on average.", "The remaining notes are on the crystal's structure and ground state.", "Without a U, the gap in r²SCAN+rVV10 of a compound with moments on an open d shell can be several times too narrow.", "r²SCAN+rVV10 can choose the wrong magnetic order, or give one to a crystal that really has none."], "caution": "Some of these results are doubtful; see the notes after them.", "values": {"refractive_index_at_long_wavelengths": 2.23, "electronic_permittivity": 4.98, "refractive_index_at_589_nm": 2.62, "refractive_index_at_589_nm_by_polarisation": {"across c": 2.57, "along c": 2.71}, "birefringence_at_long_wavelengths": 0.045, "birefringence_at_589_nm": 0.137, "abbe_number": null, "onset_of_direct_absorption_at_1_per_μm_eV": 2.21, "onset_above_band_gap_eV": 0.21, "onset_of_direct_absorption_at_10_per_μm_eV": 2.35, "direct_absorption_at_589_nm_per_μm": 0.13, "efficiency_of_an_ideal_solar_cell_0.5_μm_thick_by_direct_absorption_percent": 17.1}, "structure": {"cell": {"a": 6.786, "c": 13.854}, "sites": [["Li", "2c", "1/3", "2/3", 0.25], ["Tl", "2b", 0, 0, 0], ["Tc", "2d", "2/3", "1/3", 0.25], ["Br", "12i", 0.0189, 0.3791, 0.644]], "relaxed_in": "r²SCAN+rVV10", "starting_structure": "a calculated one from the Alexandria database"}, "ground_state": {"method": "r²SCAN+rVV10", "program": "dft", "energy_above_hull_meV_per_atom": 60, "magnetic_order": "antiferromagnetic"}, "notes_on_the_results": {"notes": ["Every transition is moved up by 0.62 eV, which makes the least direct gap 2.00 eV, as in HSE06. That is also its band gap.", "The transition across r²SCAN+rVV10's least direct gap is forbidden or nearly so: its Kane energy 2|p|²/m is under 0.01 eV. The first transition at that point whose mean Kane energy is 1 eV or more lies 0.84 eV higher.", "The polarisations' onsets lie close together: their spread, from where one reaches 1 per μm to where all do, is 0.03 eV.", "Up to 9 eV, the mean ε₂, smoothed by 0.1 eV, has peaks of 2.8 at 2.4 eV, 4.3 at 3.1 eV, 4.1 at 3.6 eV and 4.9 at 6.5 eV.", "Light of 589 nm lies above the direct gap, so the index there is the real part of a complex one, which we haven't tested and which can change fast with the wavelength. The mean index doesn't rise from 656 nm to 486, where it is 2.47 and 2.32, so it has no Abbe number.", "Sunlight (AM1.5G) offers 14.7 mA/cm² above the band gap of 2.00 eV, of which a film 500 nm thick on a mirror, with no reflection at its front, absorbs 11.0. With only the radiative loss of a perfect absorber with that gap, a film's efficiency would be 17.1%.", "The order of its spins splits polarisations that the given structure makes alike, so the spread of the onsets is unsure, and the birefringence may owe something to that order."]}, "run_times": {"this_property": ["HSE06 single point with band energies (36 atoms, 6 k-points, bands at 7 k-points, spin-polarised): 3.0 min on 32 vCPUs (Intel Xeon).", "r²SCAN+rVV10 single point with independent-particle optics (36 atoms, 54 k-points, 358 bands, k·p interpolation between the k-points, spin-polarised): 6.0 min on 16 vCPUs (Intel Xeon).", "r²SCAN+rVV10 single point with independent-particle optics (36 atoms, 54 k-points, 1 k-point for the optics, 77 empty bands, spin-polarised): 78 s on 16 vCPUs (AMD EPYC).", "Together these used 3.5 vCPU-hours."]}}